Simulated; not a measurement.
{"formula": "C18H17N3S2", "space_group": "P2_1", "property": "electric field gradients and quadrupole couplings", "method": {"name": "r²SCAN+rVV10", "program": "dft", "known_error": "In our tests on 74 crystals, 83 quadrupole couplings of various elements lay typically 10% from the measured ones, and within 25% four times in five, though small ones can be far off."}, "notes": ["The gradients are for atoms at rest. Vzz is the tensor's principal value of largest size. A coupling is the size of eQVzz/h, for the isotope's tabulated quadrupole moment Q (Stone, IAEA, INDC(NDS)-0833, 2021). A site's number counts its element's sites in the structure's order.", "Our tests had no ²H, and no ¹⁴N in a molecule. Where water or a CH₃, NH₃ or NH₄ group turns, a measured coupling is an average, and can be far smaller.", "The remaining notes are on the crystal's structure and ground state.", "In a crystal of molecules, the gap in r²SCAN+rVV10 was typically 35 to 45% narrower than by G₀W₀ in our tests."], "caution": "Some of these results are doubtful; see the notes after them.", "structure": {"cell": {"a": 10.568, "b": 6.028, "c": 13.355, "beta": 112.44}, "sites": [["C", "2a", 0.0168, 0, 0.1242], ["C", "2a", 0.0299, 0.6248, 0.1892], ["C", "2a", 0.0888, 0.8332, 0.1952], ["C", "2a", 0.1054, 0.0346, 0.5558], ["C", "2a", 0.1004, 0.0837, 0.8882], ["C", "2a", 0.1128, 0.4581, 0.9532], ["C", "2a", 0.1334, 0.0321, 0.4612], ["C", "2a", 0.156, 0.2016, 0.6324], ["C", "2a", 0.1729, 0.2496, 0.96], ["C", "2a", 0.2133, 0.1948, 0.4406], ["C", "2a", 0.2323, 0.3677, 0.6098], ["C", "2a", 0.2633, 0.3673, 0.5156], ["C", "2a", 0.2696, 0.6261, 0.766], ["C", "2a", 0.3134, 0.2028, 0.0426], ["C", "2a", 0.3402, 0.5669, 0.52], ["C", "2a", 0.3493, 0.6772, 0.614], ["C", "2a", 0.392, 0.6511, 0.4439], ["C", "2a", 0.4184, 0.5367, 0.1957], ["H", "2a", 0.0434, 0.9034, 0.5691], ["H", "2a", 0.0622, 0.1626, 0.1281], ["H", "2a", 0.0861, 0.4947, 0.2444], ["H", "2a", 0.0929, 0.8981, 0.4038], ["H", "2a", 0.135, 0.2044, 0.7057], ["H", "2a", 0.1464, 0.9208, 0.8936], ["H", "2a", 0.1671, 0.5874, 0.0098], ["H", "2a", 0.1905, 0.8655, 0.2548], ["H", "2a", 0.1606, 0.6357, 0.7512], ["H", "2a", 0.2353, 0.1916, 0.3678], ["H", "2a", 0.3167, 0.7883, 0.7907], ["H", "2a", 0.3187, 0.5063, 0.8305], ["H", "2a", 0.3386, 0.0267, 0.046], ["H", "2a", 0.3923, 0.296, 0.026], ["H", "2a", 0.3931, 0.8371, 0.6433], ["H", "2a", 0.442, 0.8135, 0.46], ["H", "2a", 0.4801, 0.7855, 0.3072], ["N", "2a", 0.2866, 0.5589, 0.6678], ["N", "2a", 0.3802, 0.5385, 0.3581], ["N", "2a", 0.4316, 0.6356, 0.2896], ["S", "2a", 0.3332, 0.2796, 0.1788], ["S", "2a", 0.4827, 0.6515, 0.1121]], "relaxed_in": "r²SCAN+rVV10", "starting_structure": "a measured one from the Crystallography Open Database"}, "values": {"sites": {"C1": {"Vzz_1e21_V_per_m2": 3.15, "asymmetry": 0.07}, "C2": {"Vzz_1e21_V_per_m2": 3.0, "asymmetry": 0.1}, "C3": {"Vzz_1e21_V_per_m2": 2.83, "asymmetry": 0.2}, "C4": {"Vzz_1e21_V_per_m2": 2.73, "asymmetry": 0.02}, "C5": {"Vzz_1e21_V_per_m2": 2.66, "asymmetry": 0.21}, "C6": {"Vzz_1e21_V_per_m2": 2.84, "asymmetry": 0.13}, "C7": {"Vzz_1e21_V_per_m2": 2.75, "asymmetry": 0.06}, "C8": {"Vzz_1e21_V_per_m2": 2.45, "asymmetry": 0.25}, "C9": {"Vzz_1e21_V_per_m2": 2.66, "asymmetry": 0.53}, "C10": {"Vzz_1e21_V_per_m2": 2.69, "asymmetry": 0.22}, "C11": {"Vzz_1e21_V_per_m2": -2.66, "asymmetry": 0.14}, "C12": {"Vzz_1e21_V_per_m2": 1.93, "asymmetry": 0.48}, "C13": {"Vzz_1e21_V_per_m2": 3.59, "asymmetry": 0.1}, "C14": {"Vzz_1e21_V_per_m2": 2.96, "asymmetry": 0.38}, "C15": {"Vzz_1e21_V_per_m2": 0.68, "asymmetry": 0.63}, "C16": {"Vzz_1e21_V_per_m2": -2.7, "asymmetry": 0.42}, "C17": {"Vzz_1e21_V_per_m2": 2.65, "asymmetry": 0.53}, "C18": {"Vzz_1e21_V_per_m2": 2.04, "asymmetry": 0.75}, "H1": {"Vzz_1e21_V_per_m2": 2.85, "asymmetry": 0.06, "isotope": "2H", "quadrupole_coupling_size_MHz": 0.197, "highest_NQR_line_MHz": 0.151}, "H2": {"Vzz_1e21_V_per_m2": 2.85, "asymmetry": 0.05, "isotope": "2H", "quadrupole_coupling_size_MHz": 0.197, "highest_NQR_line_MHz": 0.15}, "H3": {"Vzz_1e21_V_per_m2": 2.86, "asymmetry": 0.06, "isotope": "2H", "quadrupole_coupling_size_MHz": 0.198, "highest_NQR_line_MHz": 0.151}, "H4": {"Vzz_1e21_V_per_m2": 2.89, "asymmetry": 0.06, "isotope": "2H", "quadrupole_coupling_size_MHz": 0.2, "highest_NQR_line_MHz": 0.153}, "H5": {"Vzz_1e21_V_per_m2": 2.85, "asymmetry": 0.07, "isotope": "2H", "quadrupole_coupling_size_MHz": 0.197, "highest_NQR_line_MHz": 0.151}, "H6": {"Vzz_1e21_V_per_m2": 2.87, "asymmetry": 0.07, "isotope": "2H", "quadrupole_coupling_size_MHz": 0.198, "highest_NQR_line_MHz": 0.152}, "H7": {"Vzz_1e21_V_per_m2": 2.85, "asymmetry": 0.07, "isotope": "2H", "quadrupole_coupling_size_MHz": 0.197, "highest_NQR_line_MHz": 0.151}, "H8": {"Vzz_1e21_V_per_m2": 2.92, "asymmetry": 0.06, "isotope": "2H", "quadrupole_coupling_size_MHz": 0.202, "highest_NQR_line_MHz": 0.154}, "H9": {"Vzz_1e21_V_per_m2": 2.71, "asymmetry": 0.08, "isotope": "2H", "quadrupole_coupling_size_MHz": 0.187, "highest_NQR_line_MHz": 0.144}, "H10": {"Vzz_1e21_V_per_m2": 2.88, "asymmetry": 0.05, "isotope": "2H", "quadrupole_coupling_size_MHz": 0.199, "highest_NQR_line_MHz": 0.152}, "H11": {"Vzz_1e21_V_per_m2": 2.71, "asymmetry": 0.09, "isotope": "2H", "quadrupole_coupling_size_MHz": 0.187, "highest_NQR_line_MHz": 0.145}, "H12": {"Vzz_1e21_V_per_m2": 2.7, "asymmetry": 0.07, "isotope": "2H", "quadrupole_coupling_size_MHz": 0.187, "highest_NQR_line_MHz": 0.143}, "H13": {"Vzz_1e21_V_per_m2": 2.66, "asymmetry": 0.06, "isotope": "2H", "quadrupole_coupling_size_MHz": 0.184, "highest_NQR_line_MHz": 0.14}, "H14": {"Vzz_1e21_V_per_m2": 2.58, "asymmetry": 0.04, "isotope": "2H", "quadrupole_coupling_size_MHz": 0.178, "highest_NQR_line_MHz": 0.136}, "H15": {"Vzz_1e21_V_per_m2": 2.95, "asymmetry": 0.08, "isotope": "2H", "quadrupole_coupling_size_MHz": 0.204, "highest_NQR_line_MHz": 0.157}, "H16": {"Vzz_1e21_V_per_m2": 2.64, "asymmetry": 0.09, "isotope": "2H", "quadrupole_coupling_size_MHz": 0.182, "highest_NQR_line_MHz": 0.141}, "H17": {"Vzz_1e21_V_per_m2": 3.34, "asymmetry": 0.18, "isotope": "2H", "quadrupole_coupling_size_MHz": 0.231, "highest_NQR_line_MHz": 0.184}, "N1": {"Vzz_1e21_V_per_m2": -5.98, "asymmetry": 0.09, "Vzz_axis": "at 88° to its shortest bond (to C)", "isotope": "14N", "quadrupole_coupling_size_MHz": 2.96, "highest_NQR_line_MHz": 2.28}, "N2": {"Vzz_1e21_V_per_m2": -9.46, "asymmetry": 0.74, "Vzz_axis": "at 41° to its shortest bond (to C)", "isotope": "14N", "quadrupole_coupling_size_MHz": 4.68, "highest_NQR_line_MHz": 4.37}, "N3": {"Vzz_1e21_V_per_m2": -8.63, "asymmetry": 0.45, "Vzz_axis": "at 90° to the line to its nearest atom, an H", "isotope": "14N", "quadrupole_coupling_size_MHz": 4.27, "highest_NQR_line_MHz": 3.69}, "S1": {"Vzz_1e21_V_per_m2": -20.2, "asymmetry": 0.87, "isotope": "33S", "quadrupole_coupling_size_MHz": 33.9, "highest_NQR_line_MHz": 18.9}, "S2": {"Vzz_1e21_V_per_m2": 19.3, "asymmetry": 0.83, "isotope": "33S", "quadrupole_coupling_size_MHz": 32.4, "highest_NQR_line_MHz": 18.0}}}, "ground_state": {"method": "r²SCAN+rVV10", "program": "dft", "energy_above_hull_meV_per_atom": 206, "magnetic_order": "none"}, "notes_on_the_results": {"notes": ["By Löwdin's projections, N1's p orbital along the axis of Vzz holds 1.48 electrons, and the two across it 1.19 each on average; N2's p orbital along the axis of Vzz holds 1.55 electrons, and the two across it 1.13 each on average; N3's p orbital along the axis of Vzz holds 1.55 electrons, and the two across it 1.17 each on average. These counts move charge from anions to cations, so they compare only between sites with like neighbours, and to about 0.03 electron. In our tests such counts followed large changes of a gradient, but not always those of about 10%.", "Where the asymmetry is near 1, Vzz's sign and axis say little."]}, "run_times": {"this_property": ["r²SCAN+rVV10 single point with electric field gradients (80 atoms, 50 k-points): 42 s on 16 vCPUs (Intel Xeon).", "r²SCAN+rVV10 single point (80 atoms, 50 k-points): 72 s on 16 vCPUs (AMD EPYC).", "Together these used 30 vCPU-minutes."]}}